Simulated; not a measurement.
{"formula": "Cu3NbS4", "space_group": "P-43m", "property": "relaxed structure and ground state", "method": {"name": "r²SCAN+D3", "program": "dft", "in_general": "The crystal is relaxed with density functional theory in a plane-wave PAW code, using r²SCAN+D3, with spin. That is r²SCAN, a meta-GGA functional, with the D3(BJ) correction for dispersion forces. DFT starts from a learned potential's guess (PET-MAD or PET-OMat) where that lies near the starting structure, and from the starting structure too where the guess goes far. A few collinear magnetic orders are tried wherever a moment survives, and the relaxation keeps the starting symmetry unless such an order lowers it. All this is at 0 K, for perfectly ordered crystals, without zero-point energy, spin–orbit coupling or a Hubbard U. D3 adds an attraction between pairs of atoms, whose strength goes by their elements and their numbers of neighbours. It is used with Becke–Johnson damping and without its three-body term. D4 has one, but its pair terms differ too, since they depend on charges and have other fitted numbers. In the binding between layers, chains or molecules, that difference outweighed the triples in about half of 38 crystals that we compared. For some elements the pairs' strength can change abruptly with the number of neighbours, which put steps of up to 75 meV per atom in the energies of their measured crystals as we scaled the cells. Such steps turned up with Cr, Mn, Fe, Co, Ni, Ge, Mo, Tc, Ru, Pd, In, Sn, W, Re, Tl and Pb, though seldom with some of them."}, "structure": {"cell": {"a": 5.43}, "sites": [["Cu", "3c", 0, 0.5, 0.5], ["Nb", "1b", 0.5, 0.5, 0.5], ["S", "4e", 0.2543, 0.2543, 0.2543]], "relaxed_in": "r²SCAN+D3", "starting_structure": "a measured one from the Crystallography Open Database", "before_relaxation": {"space_group": "P-43m", "cell": {"a": 5.5}, "sites": [["Cu", "3c", 0, 0.5, 0.5], ["Nb", "1b", 0.5, 0.5, 0.5], ["S", "4e", 0.2574, 0.2574, 0.2574]]}}, "values": {"volume_Å3_per_atom": 20.01, "density_g_per_cm3": 4.27, "formation_energy_eV_per_atom": -0.673, "band_gap_eV": 1.82, "least_direct_gap_eV": 2.25, "magnetic_order": "none"}, "measured": ["Measured at 294 K: a = 5.500 Å (Kars et al., Acta Crystallographica E, 2005; COD 2206580). The relaxed volume is 3.8% smaller. In the measured cell, the relaxed fractional coordinates put every atom within 0.03 Å of its measured place."], "notes_on_the_results": {"notes": ["Relaxed Cu₃NbS₄: space group P-43m, 8 atoms in the primitive cell, 20.01 Å³ per atom, 4.27 g/cm³", "Neighbours: Cu has 4 S at 2.34 Å and 2 Nb at 2.71 Å [CuS₄ tetrahedron]. Nb has 4 S at 2.31 Å and 6 Cu at 2.71 Å [NbS₄ tetrahedron]. S has 1 Nb at 2.31 Å and 3 Cu at 2.34 Å. The shortest Cu–Cu distance is 3.84 Å.", "Formation energy: −0.673 eV per atom, from fcc Cu (space group Fm-3m), bcc Nb (space group Im-3m) and orthorhombic S₈ (space group Fddd).", "Magnetism: no moments survive from a start with parallel spins.", "Band gap (r²SCAN+D3): 1.82 eV, indirect, from R to X. The least direct gap is 2.25 eV, at X."]}, "run_times": {"this_calculation": ["r²SCAN+D3 single point, 2 runs (8 atoms): 7 s (256 k-points) and 17 s (54 k-points, spin-polarised) on 4 vCPUs.", "r²SCAN+D3 relaxation (8 atoms, 54 k-points, 5 steps): 7 s on 4 vCPUs (AMD EPYC).", "r²SCAN+D3 single point with band energies, 3 runs (8 atoms, 54 k-points): from 7 s (bands at 21 k-points) to 9 s (bands at 36 k-points) on 4 vCPUs (AMD EPYC), summing to 23 s.", "s-dftd3, D3 dispersion energies at several volumes (8 atoms): 1 s on 4 vCPUs (Intel Xeon).", "Together these used 3.7 vCPU-minutes."]}}